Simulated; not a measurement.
{"formula": "Hf3Ru", "space_group": "Immm", "property": "Bader charges", "method": {"name": "r²SCAN, with Bader's analysis of the density", "program": "our DFT code", "known_error": "In our tests on over 100 crystals, our DFT code's and VASP's mean charges of an element differed by 0.01 e in the median, and by about 0.3 e at most, in perchlorates, where our DFT code's match a calculation with all the electrons."}, "notes": ["Sites are numbered by element in the order of the structure's list, and are given only where an element's atoms differ by 0.05 e or more.", "A Bader charge is not an oxidation state: in a salt it's usually smaller, and in an alloy it also counts how the atoms share the space.", "Our own script averages the atoms' charges, and gives any maximum of the density on a bond between two like atoms of a non-metal or metalloid to those atoms.", "Electrons between the atoms, as in an electride, count as an atom's unless the density has a maximum there.", "The values leave out spin–orbit coupling."], "structure": {"cell": {"a": 3.292, "b": 4.83, "c": 9.783}, "sites": [["Hf", "2a", 0, 0, 0], ["Hf", "4j", 0.5, 0, 0.2792], ["Ru", "2c", 0.5, 0.5, 0]], "relaxed_in": "r²SCAN", "starting_structure": "a calculated one from the Alexandria database"}, "values": {"mean_charges_e": {"Hf": 0.72, "Ru": -2.15}, "charges_of_unlike_sites_e": {"Hf1": 1.07, "Hf2": 0.54}, "mean_basin_volumes_Å3": {"Hf": 17.6, "Ru": 24.9}}, "ground_state": {"method": "r²SCAN", "program": "our DFT code", "energy_above_hull_meV_per_atom": 61, "magnetic_order": "none"}, "run_times": {"this_property": ["Our DFT code, r²SCAN single point with Bader charges (4 atoms, 2,880 k-points): 50 s on 4 vCPUs (AMD EPYC)."]}}